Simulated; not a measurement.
{"formula": "YFe2Al9", "space_group": "I4_1/amd", "property": "electric field gradients and quadrupole couplings", "method": {"name": "r²SCAN", "program": "dft", "known_error": "In our tests on 74 crystals, none a known magnet or with a U, 83 quadrupole couplings lay typically 10% from the measured ones, but small ones can be far off, and in four salts with nearly degenerate d orbitals Fe's Mössbauer splittings were mostly 1.6 to 3 times too large."}, "notes": ["The gradients are for atoms at rest. Vzz is the tensor's principal value of largest size. A coupling is the size of eQVzz/h, for the isotope's tabulated quadrupole moment Q (Stone, IAEA, INDC(NDS)-0833, 2021). A site's number counts its element's sites in the structure's order.", "The remaining notes are on the crystal's structure and ground state.", "r²SCAN puts the magnetic metals Cr, Fe and Co too low in energy beside many of their compounds, so one that has been made can seem unstable, most of all where that element is among its competing phases.", "r²SCAN can give a metal moments that are too large, or that the real one lacks, and can choose the wrong order."], "caution": "Some of these results are doubtful; see the notes after them.", "values": {"sites": {"Y": {"Vzz_1e21_V_per_m2": -3.99, "asymmetry": 0.08}, "Fe": {"Vzz_1e21_V_per_m2": 5.24, "asymmetry": 0.3}, "Al1": {"Vzz_1e21_V_per_m2": 0.55, "asymmetry": 0.32, "Vzz_axis": "along c", "isotope": "27Al", "quadrupole_coupling_size_MHz": 1.95, "highest_NQR_line_MHz": 0.574}, "Al2": {"Vzz_1e21_V_per_m2": -2.16, "asymmetry": 0.39, "isotope": "27Al", "quadrupole_coupling_size_MHz": 7.66, "highest_NQR_line_MHz": 2.24}}}, "structure": {"origin_choice": 2, "cell": {"a": 10.562, "c": 6.736}, "sites": [["Y", "4a", 0, 0.75, 0.125], ["Fe", "8d", 0, 0, 0.5], ["Al", "4b", 0, 0.25, 0.375], ["Al", "32i", 0.1228, 0.0519, 0.1919]], "relaxed_in": "r²SCAN", "starting_structure": "a calculated one from the Alexandria database"}, "ground_state": {"method": "r²SCAN", "program": "dft", "energy_above_hull_meV_per_atom": 67, "magnetic_order": "antiferromagnetic"}, "notes_on_the_results": {"notes": ["By Löwdin's projections, Al1's p orbital along the axis of Vzz holds 0.77 electrons, and the two across it 0.74 each on average; Al2's p orbital along the axis of Vzz holds 0.83 electrons, and the two across it 0.72 each on average. These counts move charge from anions to cations, so they compare only between sites with like neighbours, and to about 0.03 electron. In our tests an imbalance of under 0.2 electron followed the gradient poorly.", "At Y and Fe, a coarser mesh of k-points may change the gradient by up to a quarter, or by 0.04 × 10²¹ V/m² where it is small.", "The gradients are those of the magnetic state, whose order, uneven filling of the orbitals or slight distortion can give a site a gradient or an asymmetry that the structure's symmetry forbids. Where it makes a site's atoms differ, the largest is given. Vzz runs from −2.16 to −2.04 at Al2. An NQR line leaves out the hyperfine field of that order, which would split it.", "The remaining notes are on the crystal's structure and ground state.", "In its magnetic order, a distortion shifts atoms by up to 0.02 Å, which is averaged out in the structure that is given."]}, "run_times": {"this_property": ["r²SCAN single point with electric field gradients, 2 runs (48 atoms, spin-polarised): 2.8 min (64 k-points) and 5.2 min (128 k-points) on 16 vCPUs (AMD EPYC).", "r²SCAN single point (48 atoms, 128 k-points, spin-polarised): 4.0 min on 16 vCPUs (AMD EPYC).", "Together these used 3.2 vCPU-hours."]}}